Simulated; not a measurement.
{"formula": "LaMnFeO5", "space_group": "Pbam", "property": "relaxed structure and formation energy", "method": {"name": "r²SCAN+U (U = 1.7 eV on Mn and 2.5 eV on Fe)", "program": "dft", "known_error": "On oxides and halides with a U in our tests, it missed measured formation enthalpies by 0.03 eV per atom and volumes by 1% on average. Its competing phases and elements may have used any of our builds. Put on one zero, their energies agreed within 0.13 meV per atom in nine of ten, but about one magnetic run in fifty ended in another state."}, "notes": ["A learned potential took the relaxation's first steps, and DFT finished it. No distortion of lower symmetry was looked for, except any that an order of spins or orbitals brings, so the crystal may be unstable against one.", "The hull is built from a list of measured and predicted phases of these elements, in the same method. Most of those were relaxed by a learned potential and then loosely by DFT, which in a few left the potential's cell as it was.", "The energies of the metals with a U, and of O₂, F₂ and Cl₂, each have a shift that is fitted to measured formation enthalpies.", "A label such as O1 counts that element's sites, in the structure's order.", "The formation energy is relative to double hcp La, Mn's fitted energy, Fe's fitted energy and O₂'s fitted energy.", "Our list of phases has no other structure of this formula, so none was compared.", "In our tests on oxides, the gap in r²SCAN with a U missed measured ones by 0.5 eV on average, and was about as often too wide as too narrow.", "r²SCAN+U can choose the wrong magnetic order, or give one to a crystal that really has none."], "values": {"formation_energy_eV_per_atom": -2.503, "energy_above_hull_meV_per_atom": 0, "band_gap_eV": 1.23, "gap_is_direct": false, "least_direct_gap_eV": 2.03, "density_g_per_cm3": 5.68, "volume_Å3_per_atom": 12.05, "magnetic_order": "ferrimagnetic", "kind_of_order_is_decided_in_this_method": true, "net_moment_μB_per_formula_unit": 2.0, "dimensions_of_bonding": 3, "is_polar": false, "nearest_neighbours_Å": {"Mn–O": 1.91, "Fe–O": 1.93, "La–O": 2.43}, "neighbours": {"La": "8 O (3 at 2.43, 3 at 2.51 and 2 at 2.57 Å)", "Mn": "6 O (4 at 1.91 and 2 at 1.92 Å) [MnO₆ octahedron, angles 81 to 97°]", "Fe": "5 O (1 at 1.93, 2 at 1.98 and 2 at 1.99 Å) [FeO₅ square pyramid]", "O1": "2 Fe at 1.99 Å (99° apart) and 2 La at 2.43 Å", "O2": "2 Mn at 1.92 Å (99° apart) and 2 La at 2.43 and 2.51 Å", "O3": "2 Mn at 1.91 Å and 1 Fe at 1.93 Å", "O4": "1 Mn at 1.91 Å, 1 Fe at 1.98 Å (Mn–O–Fe 131°) and 2 La at 2.51 and 2.57 Å"}, "shortest_distances_of_other_pairs_Å": {"Mn–Mn": 2.82, "Fe–Fe": 3.04, "La–Mn": 3.41, "La–Fe": 3.48, "Mn–Fe": 3.51, "La–La": 3.7}, "lowest_mixture_of_other_formulas": [{"formula": "La4Mn6O19", "space_group": "I23", "share_of_atoms": 0.362, "formation_energy_eV_per_atom": -2.544, "structure_is_by_analogy": true}, {"formula": "LaFeO3", "space_group": "Pnma", "share_of_atoms": 0.25, "formation_energy_eV_per_atom": -2.848, "structure_is_from": "the Materials Project"}, {"formula": "LaMn2O5", "space_group": "Pbam", "share_of_atoms": 0.2, "formation_energy_eV_per_atom": -2.631, "structure_is_from": "the Materials Project"}, {"formula": "Fe2O3", "space_group": "R-3c", "share_of_atoms": 0.188, "formation_energy_eV_per_atom": -1.703, "structure_is_from": "the Materials Project"}], "energy_above_that_mixture_meV_per_atom": -24}, "structure": {"cell": {"a": 7.67, "b": 8.749, "c": 5.745}, "sites": [["La", "4g", 0.1413, 0.3289, 0], ["Mn", "4e", 0, 0, 0.2548], ["Fe", "4h", 0.1132, 0.6426, 0.5], ["O", "4f", 0, 0.5, 0.2756], ["O", "4g", 0.1511, 0.0508, 0], ["O", "4h", 0.1519, 0.0623, 0.5], ["O", "8i", 0.0936, 0.7982, 0.2522]], "relaxed_in": "r²SCAN+U (U = 1.7 eV on Mn and 2.5 eV on Fe)", "before_relaxation": {"source": "a guess, made by putting other elements into another crystal's structure, and relaxing or resizing it with learned potentials", "space_group": "Pbam", "cell": {"a": 7.655, "b": 8.727, "c": 5.737}, "sites": [["La", "4g", 0.1411, 0.3283, 0], ["Mn", "4e", 0, 0, 0.254], ["Fe", "4h", 0.113, 0.6423, 0.5], ["O", "4f", 0, 0.5, 0.2789], ["O", "4g", 0.1518, 0.0504, 0], ["O", "4h", 0.1533, 0.0631, 0.5], ["O", "8i", 0.0945, 0.7959, 0.2537]]}}, "notes_on_the_results": {"notes": ["Through its 8 O, La shares edges with 3 La, 4 Mn and 2 Fe, and corners with 2 La and 4 Fe. Through its 6 O, Mn shares edges with 4 La and 2 Mn, and corners with 4 Fe. Through its 5 O, Fe shares edges with 2 La and 1 Fe, and corners with 4 La and 4 Mn.", "The relaxed crystal is itself among the listed phases, one built by analogy with a form of YMnFeO₅.", "Occupations of the d shells' natural orbitals, out of 1 for each spin, with U = 2.5 eV on Fe and 1.7 eV on Mn: Mn, majority 0.99 × 3, 0.48, 0.46 and minority 0.34, 0.33, 0.15, 0.14, 0.10; Fe, majority 1.00, 0.99 × 4 and minority 0.28, 0.18, 0.15, 0.13, 0.08.", "The band gap runs from the top of the valence bands at the zone-boundary point k = (0, 0, 0.5) in the majority spin to the bottom of the conduction bands at a point near k = (0.45, 0.01, 0.5) in the other. The least direct gap within one spin lies at a point near k = (0.35, 0, 0). Here k is in the reciprocal axes of the conventional cell."]}, "run_times": {"relaxation_and_ground_state": ["The learned potential PET-OMat, first guess at the structure, which DFT may not use (32 atoms): 15 s on 4 vCPUs (AMD EPYC).", "r²SCAN+U single point, 10 runs (32 atoms): from 19 s (24 k-points, light settings) to 44 s (24 k-points, spin-polarised, light settings) on 4 vCPUs (AMD EPYC), summing to 6.0 min.", "r²SCAN+U single point, 42 runs (spin-polarised): from 12 s (32 atoms, 24 k-points, light settings) to 69 s (64 atoms, 64 k-points) on 16 vCPUs, summing to 16 min.", "r²SCAN+U relaxation, 3 runs (spin-polarised): from 23 s (32 atoms, 24 k-points, 5 steps) to 54 s (64 atoms, 18 k-points, 6 steps) on 16 vCPUs (AMD EPYC), summing to 1.7 min.", "r²SCAN+U single point with band energies, 4 runs (32 atoms, 128 k-points, spin-polarised): from 36 s (bands at 14 k-points) to 52 s (bands at 25 k-points) on 16 vCPUs (AMD EPYC), summing to 2.9 min.", "Together these used 5.8 vCPU-hours."]}}